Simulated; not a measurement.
{"formula": "RbMg2Cl5", "space_group": "Cmcm", "property": "band gap", "method": {"name": "HSE06, without phonons or spin–orbit coupling, but for the values that name the coupling", "program": "dft"}, "notes": ["Coordinates of k are in the reciprocal axes of the conventional cell."], "structure": {"cell": {"a": 5.23, "b": 11.606, "c": 12.666}, "sites": [["Rb", "4c", 0, 0.0055, 0.25], ["Mg", "8f", 0, 0.3543, 0.0567], ["Cl", "4c", 0, 0.2904, 0.25], ["Cl", "8f", 0, 0.1633, 0.5345], ["Cl", "8f", 0, 0.4468, 0.6173]], "relaxed_in": "r²SCAN+rVV10", "starting_structure": "a calculated one from the Alexandria database"}, "values": {"band_gap_eV": 6.1, "gap_type": "indirect, but nearly direct", "valence_top_at": "zone-boundary point k = (0, 1, 0)", "conduction_bottom_at": "Γ", "least_direct_gap_eV": 6.13, "least_direct_gap_at": "Γ", "band_gap_with_spin_orbit_eV": 6.1}, "ground_state": {"method": "r²SCAN+rVV10", "program": "dft", "energy_above_hull_meV_per_atom": 52, "band_gap_eV": 5.48, "magnetic_order": "none"}, "notes_on_the_results": {"notes": ["Spin–orbit coupling doesn't change the gap in r²SCAN on this structure, and so is taken not to change HSE06's."], "on_the_method": {"known_error": "In our tests on 19 halides to which it gave over 6 eV, HSE06 was 2 eV narrower than the measured gap on average."}}, "run_times": {"this_property": ["HSE06 single point with band energies (16 atoms, 24 k-points, bands at 3 k-points): 18 s on 16 vCPUs (Intel Xeon).", "r²SCAN single point, 2 runs (16 atoms): 16 s (24 k-points) and 34 s (147 k-points) on 4 vCPUs (Intel Xeon).", "r²SCAN single point with band energies (16 atoms, 24 k-points, bands at 36 k-points): 7 s on 16 vCPUs (Intel Xeon).", "r²SCAN single point with band energies (16 atoms, 24 k-points, bands at 8 k-points): 19 s on 4 vCPUs (Intel Xeon).", "r²SCAN+SOC single point with band energies (16 atoms, 24 k-points, with a search for the band edges over many further k-points): 24 s on 16 vCPUs (Intel Xeon).", "Together these used 18 vCPU-minutes.", "Of these, the runs added for a study of the band edges with spin–orbit coupling (methods run: r²SCAN, r²SCAN+SOC) used 13 vCPU-minutes.", "A calculation may also rest on runs that weren't added for it."]}}